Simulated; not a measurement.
{"formula": "HfNb2Ru5B2", "space_group": "Cmmm", "property": "optical response and colour of a metal", "method": {"name": "r²SCAN", "program": "dft", "known_error": "In our tests on 21 metals, its reflectance near 633 nm missed the measured one by 4 percentage points in the median, but by 19 to 28 in copper, TiN and AuAl₂, and in an earlier test by 38 in VN."}, "notes": ["The spectrum is that of independent particles, without local fields or spin–orbit coupling. The free electrons' damping isn't calculated, but taken as 0.1 eV. The transitions between bands are smeared by 0.1 eV, and their lifetimes, which would smooth peaks and dips, are left out.", "A reflectance is a flat surface's at normal incidence, and the colour is that of its mirror reflection in daylight. They and ε are means over polarisations. The film is free-standing and has that mean ε, and the sunlight is AM1.5G. The sphere is far smaller than the wavelength, and a value for a range is a mean over photon energy.", "The lowest plasmon is taken as the first energy at which ε₁ rises through zero with an ε₂ under 2, or under 5 if that zero is sharp. The strongest peak of energy loss can lie far higher. Over 8 eV ε₁ often grazes zero, so the plasmon can be many eV wide, and another zero could have counted. Its energy hasn't been tested against measurement."], "structure": {"cell": {"a": 13.291, "b": 13.288, "c": 3.051}, "sites": [["Hf", "4g", 0.1757, 0, 0], ["Nb", "4e", 0.25, 0.25, 0], ["Nb", "4i", 0, 0.3241, 0], ["Ru", "2c", 0.5, 0, 0.5], ["Ru", "2d", 0, 0, 0.5], ["Ru", "8q", 0.1046, 0.1785, 0.5], ["Ru", "8q", 0.1745, 0.3938, 0.5], ["B", "4g", 0.3785, 0, 0], ["B", "4i", 0, 0.1215, 0]], "relaxed_in": "r²SCAN", "starting_structure": "a guess, made by putting other elements into another crystal's structure, and relaxing or resizing it with learned potentials"}, "values": {"unscreened_plasma_energy_of_free_electrons_eV": 2.43, "least_unscreened_plasma_energy_over_polarisations_eV": 1.72, "polarisation_of_plasmon_and_onset": "along c", "lowest_plasmon_eV": 22.88, "interband_onset_eV": null, "reflectance_percent": {"450 nm": 58, "550 nm": 56, "633 nm": 57, "650 nm": 57}, "permittivity_at_633_nm": {"ε1": 23, "ε2": 33}, "interband_ε2": {"0.5 eV": 13, "0.75 eV": 8.3, "1 eV": 12, "1.25 eV": 19, "1.5 eV": 23, "2 eV": 33, "3 eV": 32, "5 eV": 16}, "colour_CIELAB": {"L*": 80, "a*": 1, "b*": -1, "C*": 1}, "sunlight_absorbed_by_an_opaque_piece_percent": 45, "daylight_through_a_10_nm_film_percent": 12, "width_of_hyperbolic_range_eV": 0.0, "absorption_of_a_small_sphere_in_water_um2_per_um3": {"400 to 700 nm": 6.1, "700 to 1350 nm": 1.7}, "mean_interband_ε2_from_800_to_2500_nm": 14}, "ground_state": {"method": "r²SCAN", "program": "dft", "energy_above_hull_meV_per_atom": 0, "magnetic_order": "none"}, "notes_on_the_results": {"notes": ["The free electrons' plasma energy is 2.43 eV (1.9 along a, 1.7 along b and 3.3 along c). The plasmon is given for light polarised along c, where the crystal conducts best. That polarisation's ε₁ first rises through zero at 0.53 eV, but with an ε₂ of 11 that is too damped to count as a plasmon. The lowest zero that is sharp, or has little loss, is the plasmon at 22.88 eV.", "Up to 8 eV, the mean ε₂ of the transitions between bands has a local peak of 33 at 2.0 eV. For light polarised along c, the ε₂ of the transitions between bands is already over 1 at 0.3 eV, the lowest energy that is looked at, so no onset is given. A clear window, in which it stays under 1 just above the plasmon, is looked for only where the plasmon lies under 5 eV.", "At 633 nm, depending on the polarisation, it reflects 55% along a, 57% along b and 60% along c, a contrast of 5 points.", "The absorption of a small sphere of it in water has no strong, clear peak between 0.5 and 5 eV, but rises to 34 μm² per μm³ by 5 eV. The sphere's plasmon needs ε₁ near −3.5 and a small ε₂.", "From 0.41 eV to 0.53 eV, ε₁ is negative for one polarisation and positive for another, and that is the widest of several such stretches. But to count as hyperbolic it has to be larger in size than ε₂ in both, and no such range is 0.05 eV wide. Within that stretch it comes nearest at 0.50 eV, where ε is 6.3 + 19i along a, 7.0 + 20i along b and −5.3 + 13i along c."]}, "run_times": {"this_property": ["r²SCAN single point with independent-particle optics (20 atoms, 224 k-points, 112-point k-mesh for the optics, 304 bands, k·p interpolation between the k-points): 83 s on 16 vCPUs (AMD EPYC)."]}}